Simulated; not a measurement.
{"formula": "NbIrS4", "space_group": "Pmn2_1", "property": "lattice thermal conductivity", "of": {"temperature_K": 300}, "method": {"name": "the phonons' Boltzmann equation with three-phonon, four-phonon and isotope scattering, and wave-like tunnelling between branches, on forces from r²SCAN+rVV10", "program": "The DFT code, phono3py 4.13 and FourPhonon 1.3, with our own scripts for the force constants", "known_error": "In our test of r²SCAN+rVV10 near 300 K on 14 crystals of layers or chains, and none of molecules, it was typically a factor of 1.4 from the measured value, and mostly too high."}, "notes": ["The conductivity is a mean over directions, for the perfect lattice as it is at 0 K, whether or not that survives to this temperature.", "The force constants were fitted to the forces in 70 randomly displaced supercells, with Born charges found by perturbation theory with r²SCAN.", "The strongest bonds set the cubic forces' share, which says little of a loosely held atom.", "The carriers' medians are weighted by the heat that each mode carries, and that of the free path needn't be the product of the other two. These medians follow whichever modes still carry the heat, so more scattering can raise them.", "Branches are counted from the lowest at each wavevector.", "The phonons' mesh has 325 wavevectors, and a listed mode's share of the heat is that of all its equivalent wavevectors together. The modes nearest Γ also stand for the longer waves that the mesh misses, so their shares, and those of the lowest frequencies, depend on the mesh.", "Tunnelling between branches is in the conductivity, and is left out of the shares of the heat and of the medians.", "The grains' walls are taken to scatter every phonon.", "The crystal is taken as perfectly ordered, and any mixing of its elements on one kind of site, as in a solid solution, would usually lower the conductivity, and greatly if their masses differ widely.", "An element's sites are numbered in the order in which the structure lists them.", "Wavevectors q are in the reciprocal axes of the conventional cell.", "The values leave out spin–orbit coupling."], "caution": "Some of these results are doubtful; see the notes after them.", "structure": {"cell": {"a": 3.474, "b": 11.287, "c": 11.796}, "sites": [["Ir", "2a", 0, 0.0348, 0], ["Ir", "2a", 0, 0.2421, 0.496], ["Nb", "2a", 0, 0.5507, 1.0029], ["Nb", "2a", 0, 0.7575, 0.4954], ["S", "2a", 0, 0.0583, 0.3949], ["S", "2a", 0, 0.1867, 0.8596], ["S", "2a", 0, 0.3487, 0.1102], ["S", "2a", 0, 0.3921, 0.6385], ["S", "2a", 0, 0.5555, 0.3895], ["S", "2a", 0, 0.7003, 0.8656], ["S", "2a", 0, 0.8513, 0.1004], ["S", "2a", 0, 0.9093, 0.6308]], "relaxed_in": "r²SCAN+rVV10", "starting_structure": "a guess, made by putting other elements into another crystal's structure, and relaxing or resizing it with learned potentials"}, "values": {"conductivity_W_per_m_K": 15, "conductivity_by_axis_W_per_m_K": null, "isotopically_pure_conductivity_W_per_m_K": 15, "conductivity_in_100_nm_grains_W_per_m_K": 8.3, "frequency_below_which_heat_is_carried_in_100_nm_grains_cm-1": {"50%": 80, "90%": 157}, "percent_of_heat_by_the_lowest_three_branches_in_100_nm_grains": 27, "lattice_thermal_diffusivity_mm2_per_s": 7.9, "isochoric_heat_capacity_MJ_per_m3_K": 1.87, "heat_carriers": {"median_free_path_nm": 71, "median_speed_km_per_s": 2.8, "median_lifetime_ps": 22, "percent_of_heat_capacity_that_carries_half_the_heat": 2.3}, "frequency_below_which_heat_is_carried_cm-1": {"50%": 59, "90%": 137}, "percent_of_heat_by_frequency_cm-1": {"0 to 40": 27, "40 to 60": 25, "60 to 80": 11, "80 to 100": 13, "100 to 120": 6, "120 to 140": 8, "140 to 160": 3, "160 to 180": 3, "over 180": 3}, "percent_of_heat_by_branch": {"1": 12, "2": 12, "3": 11, "4": 8, "5": 13, "6": 5, "7 to 72": 40}, "modes_that_carry_the_most_heat": [{"branch": 5, "at": "q = (1/13, 0, 1/5)", "equivalent_wavevectors": 4, "frequency_cm-1": 44, "speed_km_per_s": 5.3, "lifetime_ps": 77, "percent_of_heat": 3.1}, {"branch": 4, "at": "q = (1/13, 0, 0)", "equivalent_wavevectors": 2, "frequency_cm-1": 43, "speed_km_per_s": 5.6, "lifetime_ps": 84, "percent_of_heat": 2.5}, {"branch": 3, "at": "q = (0, 1/5, 1/5)", "equivalent_wavevectors": 4, "frequency_cm-1": 32, "speed_km_per_s": 5.0, "lifetime_ps": 70, "percent_of_heat": 2.2}, {"branch": 5, "at": "q = (1/13, 1/5, 1/5)", "equivalent_wavevectors": 8, "frequency_cm-1": 51, "speed_km_per_s": 4.2, "lifetime_ps": 34, "percent_of_heat": 1.4}, {"branch": 3, "at": "q = (0, 1/5, 0)", "equivalent_wavevectors": 2, "frequency_cm-1": 31, "speed_km_per_s": 5.1, "lifetime_ps": 77, "percent_of_heat": 1.4}, {"branch": 5, "at": "q = (1/13, 0, 2/5)", "equivalent_wavevectors": 4, "frequency_cm-1": 47, "speed_km_per_s": 4.8, "lifetime_ps": 56, "percent_of_heat": 1.4}, {"branch": 2, "at": "q = (1/13, 1/5, 1/5)", "equivalent_wavevectors": 8, "frequency_cm-1": 32, "speed_km_per_s": 3.3, "lifetime_ps": 44, "percent_of_heat": 1.2}, {"branch": 2, "at": "q = (1/13, 0, 1/5)", "equivalent_wavevectors": 4, "frequency_cm-1": 24, "speed_km_per_s": 3.2, "lifetime_ps": 77, "percent_of_heat": 1.1}], "heat_capacity_weighted_anharmonic_linewidth_percent_of_frequency": 0.91, "cubic_forces_at_classical_thermal_displacements_percent_of_harmonic": 14, "four_phonon_percent_of_heat_carrying_phonons_scattering": 3, "tunnelling_percent_of_conductivity": 1}, "ground_state": {"method": "r²SCAN+rVV10", "program": "dft", "energy_above_hull_meV_per_atom": 0, "magnetic_order": "none"}, "notes_on_the_results": {"notes": ["The values by direction aren't settled, since the mesh of phonons is too coarse for them.", "The conductivity would be 4% higher without four-phonon scattering, and 11% lower in the relaxation-time approximation.", "Our own correction for the longest sound waves, which phono3py's mesh samples poorly, gives 8% of the conductivity.", "By the fitted force constants, the lowest optical mode at Γ is 16 cm⁻¹, moving the atoms mostly along b, with 47% of its kinetic energy on Ir (24% on Ir2 and 24% on Ir1), 30% on S and 22% on Nb (11% on Nb2 and 11% on Nb1); and the lowest mode of the waves that double the cell, at q = (0, 0, 1/2), is 11 cm⁻¹, moving the atoms mostly along b, with 47% of its kinetic energy on Ir (23% on Ir2 and 23% on Ir1), 31% on S and 22% on Nb (11% on Nb2 and 11% on Nb1). Under 40 cm⁻¹ the fit can be off by tens of cm⁻¹, and can hide a weak instability. A mode can be low because its atoms are heavy, so these shares needn't show which atom is held most loosely.", "A separate calculation of its harmonic spectrum, by frozen waves, found no imaginary mode at its own wavevectors.", "The remaining notes are on the crystal's structure and ground state.", "Learned potentials relaxed some other structures of this formula and put them higher, and DFT didn't calculate them, so one may still be lower.", "In r²SCAN+rVV10, a gap as narrow as this crystal's is often half the real one, or less."]}, "run_times": {"this_property": ["Drawing of randomly displaced supercells: 2 s on 4 vCPUs (AMD EPYC).", "r²SCAN+rVV10 single point, 74 runs: from 34 s (96 atoms, 7 k-points) to 5.0 min (120 atoms, 3×3×3 k-mesh) on 16 vCPUs (Intel Xeon), summing to 2.0 h.", "r²SCAN DFPT permittivity and Born charges with their ground state (24 atoms, 96 k-points, further k-points of its own for the field's response): 5.8 min on 16 vCPUs (Intel Xeon).", "phono3py and FourPhonon, phonon Boltzmann transport with three-phonon scattering and randomly sampled four-phonon processes, after a fit of force constants to given forces (24 atoms, 325 three-phonon q-points): 5.2 min on 16 vCPUs (Intel Xeon).", "Together these used 35 vCPU-hours."]}}